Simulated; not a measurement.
{"formula": "C15H11BrF3NO2S", "space_group": "P2_1", "property": "orbital make-up of the electronic states", "method": {"name": "r²SCAN+rVV10, with Löwdin's projections of the states", "program": "our DFT code", "known_error": "In our tests on 61 crystals, our DFT code and VASP agreed within 0.05 eV on a centre and 1 point on a share nine times in ten, but another choice of orbitals often changes a share by 10 to 60% of itself, and typically moves a centre by 0.1 eV, or by 0.3 for an early metal's d and 0.7 for a metal's p."}, "notes": ["Our DFT code projects the states on free atoms' orbitals, made orthogonal by Löwdin's method, and our own script averages over energy, so counts and shares are approximate.", "A shell's centre is the mean energy of the middle 80% of its filled states, over all its element's atoms, and its marks are the means around their 10% and 90% points. Its count includes its share of the bonds, so a formally empty shell has one too.", "What a shell has below the lowest energy that is counted, as in the 2s bands of N, O and F, is left out, so its count can be short.", "Energies are from the valence-band top, and states are counted down to −12 eV. A shell may have gaps between its marks, so its centre is a mean and needn't be a level. Weight in a distant band can pull a mark far out, and the centre too.", "The shares of the highest filled and the lowest empty state are means over any states that are degenerate with them. Those within 0.3 eV can differ, since a flatter band nearby can outweigh that state.", "The rest of the states lies in shells that aren't named, such as most elements' outer s, or in no orbital, as between the atoms.", "These states are calculated without spin–orbit coupling, which would split Br 4p.", "The remaining notes are on the crystal's structure and ground state.", "In a crystal of molecules, the gap in r²SCAN+rVV10 was typically 35 to 45% narrower than by G₀W₀ in our tests."], "values": {"filled_shells": {"C 2p": {"electrons_per_atom": 2.6, "centre_eV": -4.85, "lower_mark_eV": -9.3, "upper_mark_eV": -0.8}, "H 1s": {"electrons_per_atom": 0.7, "centre_eV": -5.51, "lower_mark_eV": -9.4, "upper_mark_eV": -2.7}, "O 2p": {"electrons_per_atom": 4.2, "centre_eV": -4.44, "lower_mark_eV": -9.3, "upper_mark_eV": -1.2}, "N 2p": {"electrons_per_atom": 3.2, "centre_eV": -4.28, "lower_mark_eV": -9.5, "upper_mark_eV": -0.1}, "S 3p": {"electrons_per_atom": 3.7, "centre_eV": -3.23, "lower_mark_eV": -7.5, "upper_mark_eV": -0.9}, "Br 4p": {"electrons_per_atom": 5.0, "centre_eV": -2.57, "lower_mark_eV": -5.8, "upper_mark_eV": -1.0}, "F 2p": {"electrons_per_atom": 5.1, "centre_eV": -6.24, "lower_mark_eV": -10.0, "upper_mark_eV": -4.5}}, "shares_within_0.3_eV_of_the_valence_band_top_percent": {"C 2p": 62, "N 2p": 15, "Br 4p": 11, "O 2p": 6, "H 1s": 2, "S 3p": 1, "the rest": 4}, "shares_within_0.3_eV_of_the_conduction_band_bottom_percent": {"C 2p": 71, "S 3p": 13, "H 1s": 4, "Br 4p": 2, "the rest": 9}, "shares_of_the_highest_filled_state_percent": {"C 2p": 67, "Br 4p": 16, "N 2p": 9, "O 2p": 3, "H 1s": 2, "S 3p": 1, "the rest": 3}, "shares_of_the_lowest_empty_state_percent": {"C 2p": 69, "S 3p": 15, "H 1s": 5, "Br 4p": 2, "the rest": 9}}, "structure": {"cell": {"a": 5.665, "b": 10.05, "c": 13.38, "beta": 100.89}, "sites": [["C", "2a", 0.0083, 0, 0.3414], ["C", "2a", 0.0335, 0.967, 0.1675], ["C", "2a", 0.0713, 0.3427, 0.8337], ["C", "2a", 0.0721, 0.0476, 0.253], ["C", "2a", 0.0961, 0.3748, 0.6583], ["C", "2a", 0.1414, 0.2955, 0.7458], ["C", "2a", 0.2598, 0.1619, 0.7431], ["C", "2a", 0.3194, 0, 0.0645], ["C", "2a", 0.3291, 0.1418, 0.6398], ["C", "2a", 0.3435, 0.3647, 0.259], ["C", "2a", 0.402, 0.3443, 0.5549], ["C", "2a", 0.3993, 0.7837, 0.5999], ["C", "2a", 0.4201, 0.3321, 0.4451], ["C", "2a", 0.4425, 0.8017, 0.7072], ["C", "2a", 0.4648, 0.7338, 0.3766], ["H", "2a", 0.0435, 0.0581, 0.4111], ["H", "2a", 0.1014, 0.2836, 0.9028], ["H", "2a", 0.1375, 0.0832, 0.7582], ["H", "2a", 0.1554, 0.1441, 0.2505], ["H", "2a", 0.2358, 0.7404, 0.5575], ["H", "2a", 0.3229, 0.7692, 0.7566], ["H", "2a", 0.3577, 0.0376, 0.6237], ["H", "2a", 0.3334, 0.6828, 0.4126], ["H", "2a", 0.3701, 0.7749, 0.3046], ["H", "2a", 0.4193, 0.1553, 0.8035], ["H", "2a", 0.4579, 0.4437, 0.5835], ["O", "2a", 0.0903, 0.0171, 0.0765], ["O", "2a", 0.1262, 0.1844, 0.5631], ["N", "2a", 0.1468, 0.3268, 0.5634], ["S", "2a", 0.1908, 0.3988, 0.3556], ["Br", "2a", 0.2031, 0.408, 0.1248], ["F", "2a", 0.344, 0.0606, 0.9787], ["F", "2a", 0.3767, 0.8709, 0.0577], ["F", "2a", 0.4802, 0.0521, 0.1411]], "relaxed_in": "r²SCAN+rVV10", "starting_structure": "a measured one from the Crystallography Open Database"}, "ground_state": {"method": "r²SCAN+rVV10", "program": "our DFT code", "energy_above_hull_meV_per_atom": 357, "magnetic_order": "none"}, "run_times": {"this_property": ["Our DFT code, r²SCAN+rVV10 single point with density of states (68 atoms, 45 k-points, 300-point k-mesh for the density of states): 8.1 min on 16 vCPUs (Intel Xeon)."]}}